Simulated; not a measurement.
{"formula": "LaRh2GaSn", "space_group": "P4/nmm", "property": "band gap", "method": {"name": "HSE06, without phonons or spin–orbit coupling", "program": "dft", "known_error": "In our tests HSE06 closed several narrow gaps, of up to 0.3 eV, and an optical one of 0.75 eV. A zero can also be false where the real crystal has a lower symmetry."}, "structure": {"origin_choice": 2, "cell": {"a": 4.446, "c": 10.32}, "sites": [["La", "2c", 0.25, 0.25, 0.2549], ["Rh", "2a", 0.75, 0.25, 0], ["Rh", "2c", 0.25, 0.25, 0.6094], ["Ga", "2b", 0.75, 0.25, 0.5], ["Sn", "2c", 0.25, 0.25, 0.8637]], "relaxed_in": "r²SCAN", "starting_structure": "a calculated one from the Open Quantum Materials Database"}, "values": {"band_gap_eV": 0.0, "band_gap_with_spin_orbit_eV": null}, "ground_state": {"method": "r²SCAN", "program": "dft", "energy_above_hull_meV_per_atom": 33, "band_gap_eV": 0.0, "band_gap_with_spin_orbit_eV": 0.0, "magnetic_order": "none"}, "notes_on_the_results": {"notes": ["HSE06 with spin–orbit coupling wasn't run, since so plain a metal would have no gap with it either."]}, "run_times": {"this_property": ["HSE06 single point with band energies (10 atoms, 72 k-points, bands at 8 k-points): 25 s on 16 vCPUs (AMD EPYC)."]}}